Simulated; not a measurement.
{"formula": "Sr2Zn2As3", "space_group": "C2/m", "property": "point defect", "of": {"defect": "As vacancy", "site": ["As", "4i", 0.4252, 0, 0.3751]}, "method": {"name": "HSE06 supercell at one k-point, with the atoms held where r²SCAN left them after a search in PBEsol, and corrected for its size", "program": "VASP 6.6.1, with our DFT code for the band gap and the permittivities, and pydefect 0.10.1 for the correction", "known_error": "This sort of defect wasn't checked systematically, but donors' levels deeper than 0.1 eV were 0.3 eV from measured ones on average, and anion vacancies' 0.5 eV."}, "notes": ["Charges from +3 to −1 were calculated, in a supercell of 56 atoms whose images lie 10.4 Å apart. There, at one mean-value k-point, away from Γ, VASP relaxed 17 defect structures with PBEsol, and then, with r²SCAN, the best at each charge that the defect held. A relaxation stops, often at its first step in the second functional, once it is predicted to gain under 4 meV more in the first or 8 meV in the second, and that gain is counted. One that runs out of steps may have up to 50 meV left. The size correction (after Kumagai and Oba) uses a static permittivity of 16.5 to 18.8 by axis, from our DFT code's perturbation theory with r²SCAN. That functional gives this crystal a direct gap of only 0.40 eV, so the permittivity is a rough one, from a coarse k-mesh that avoids the points of high symmetry. Of three sites it is on the one that is lowest at a charge of +1, by 1.06 and 1.44 eV in PBEsol. Its other charges were started only there, and on another site its levels may differ."], "caution": "Some of these results are doubtful; see the notes after them.", "values": {"host_band_gap_eV": 0.65, "stable_charges": [1, 0, -1], "transition_levels": [{"charges": "+1/0", "above_valence_band_eV": 0.55, "below_conduction_band_eV": 0.1}, {"charges": "0/-1", "above_valence_band_eV": 0.59, "below_conduction_band_eV": 0.07}]}, "structure": {"cell": {"a": 16.28, "b": 4.28, "c": 11.967, "beta": 126.31}, "sites": [["Sr", "4i", 0.1069, 0, 0.4505], ["Sr", "4i", 0.2337, 0, 0.8369], ["Zn", "4i", 0.0879, 0, 0.1493], ["Zn", "4i", 0.4618, 0, 0.187], ["As", "4i", 0.109, 0, 0.9563], ["As", "4i", 0.3498, 0, 0.7059], ["As", "4i", 0.4252, 0, 0.3751]], "relaxed_in": "r²SCAN", "starting_structure": "a measured one from the Crystallography Open Database"}, "ground_state": {"method": "r²SCAN", "program": "our DFT code", "energy_above_hull_meV_per_atom": 0, "magnetic_order": "none"}, "notes_on_the_results": {"notes": ["VASP then ran HSE06 on three of the defect's structures and on the perfect cell, with the atoms held. Those are the states that were stable in r²SCAN or might become so, and the hybrid hasn't tested any other charge. The valence-band top is the perfect cell's highest level, moved by r²SCAN's step from its k-point to the true top, and the gap of 0.7 eV is HSE06's by our DFT code.", "As the Fermi level rises through the gap, the defect's charge goes from +1 to 0, then −1. (+1/0) lies 0.55 eV above the valence-band top and 0.10 eV below the conduction-band bottom. (0/−1) lies 0.59 eV above the valence-band top and 0.07 eV below the conduction-band bottom.", "Counting from the valence-band top, the study from r²SCAN's energies, in the same gap, has (+1/0) at 0.48 eV; (0/−1) at 0.54 eV.", "At a charge of +1, one As atom nearby moves 2.3 Å, into the empty site (so that the vacancy is then on that atom's site), and then has 1 Zn at 2.56 Å. At a charge of 0, with one unpaired electron, its nearest As (at first 2.50 Å away) moves about 0.15 Å inwards, and its nearest Zn (at first 2.65 Å away) moves about 0.1 Å outwards. At a charge of −1, its nearest As (at first 2.50 Å away) moves about 0.05 Å inwards, and its nearest Zn (at first 2.65 Å away) moves about 0.35 Å inwards.", "At a charge of +1 the vacancy has moved from the site that is named to a neighbouring one, which may be of another kind. Only the nearest neighbours are listed, so longer bonds may be left out.", "The charge 0 is stable by only 0.02 eV, which is within this method's error, so it may not be stable at all. The level (0/−1) lies so near the conduction-band bottom that the charge −1 may not be stable.", "The remaining notes are on the crystal's structure and ground state.", "In r²SCAN, a gap as narrow as this crystal's is often half the real one, or less."]}, "run_times": {"this_property": ["Our DFT code, r²SCAN single point (14 atoms, 36 k-points): 15 s on 4 vCPUs (AMD EPYC).", "Our DFT code, HSE06 single point with band energies (14 atoms, 54 k-points, bands at 6 k-points): 5.1 min on 16 vCPUs (AMD EPYC).", "Our DFT code, r²SCAN single point with band energies (14 atoms, 81 k-points, bands at 4 k-points): 19 s on 4 vCPUs (AMD EPYC).", "Our DFT code, r²SCAN DFPT permittivity and Born charges with their ground state (14 atoms, 30 k-points): 3.9 min on 16 vCPUs (AMD EPYC).", "Our DFT code, r²SCAN DFPT Γ-point phonons with their ground state (14 atoms, 30 k-points): 14 min on 16 vCPUs (AMD EPYC).", "pydefect, finite-size charge corrections, 19 runs: 2 to 5 s each on 4 vCPUs, summing to 44 s.", "Its runs, timed or not, include those on the perfect crystal, and the semilocal search for the defect's structures."]}}